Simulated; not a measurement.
{"material": "In on ZnSe(001)", "family": "semiconductors under one contact", "design": {"semiconductor": "ZnSe", "face": "(001)", "contact": "In"}, "name": "In on ZnSe(001)", "semiconductor": "ZnSe", "semiconductor_face": "(001)", "contact": "In", "contact_structure": "body-centred tetragonal", "contact_space_group": "I4/mmm", "spin": "none, so any magnetic order is left out", "terminating_element": null, "segregated_element": null, "method": "Periodic cells of alternating semiconductor and contact, each with two interfaces and its own orientation of the contact, which takes the strain. The learned potential PET-MAD chose each cell's endings and arrangement. Our DFT code then relaxed all but the semiconductor's middle in r²SCAN (PAW, 480 eV). A barrier joins r²SCAN's Fermi level to the bulk's HSE06 band edges through the electrostatic potential in that middle, with spin–orbit coupling in the valence edge. It and the interface energy are means of the cell's two interfaces. The interface energy is against the bulk semiconductor and the strained contact, whose strain energy is the learned potential's, at the chemical potentials given, which are in the middle of any range that is left free, and against the pure element for any added atoms. That with no reservoir has each cell at the potentials that favour it least, of those that the two crystals allow. A relaxation has settled once its forces are under 0.12 eV/Å and the next step promises under 0.03 eV, or once they are under 0.35 eV/Å and two steps have gained under 0.03 eV.", "check_against_measurements": {"summary": "The calculated electron barriers were compared with 84 published values, for cleanly laid metals and a few silicides on 16 semiconductors, and their difference between two semiconductors under one contact was 0.42 eV off (root mean square), or 0.38 eV without two partly finished cases. Diamond, SiC, GaN and ZnO were then set aside, as their barriers had been 0.6 to 1.2 eV off in separate checks of changing the contact, and on the other eleven it was 0.30 eV off, against 0.58 eV for predicting none, with barriers that were 0.16 eV too low on average, and nearly 0.4 eV on ZnS, ZnTe and CdTe. The difference between two contacts on one III–V crystal was worse than predicting none, and so was that between two nitrides or other such compounds on Si or Ge. On Ge, counting a later comparison, six of the seven contacts that were calculated under 0.35 eV measure 0.49 to 0.60. The ordered alloys, InAs, GaSb, AlSb, AlP, BP, BAs, BeTe, CdSe, the polar faces of CdS, compound contacts on any of these but Si and Ge, hole barriers, interface energies and the effect of changing the face are unchecked.", "properties": {"electron barrier": {"bar": "missed, with an error in a change of 0.42 eV, against a bar of 0.40 and 1.50 for predicting no change, once two partly finished cases are counted", "least_change_taken_as_resolved": "0.45 eV"}}, "failed": {"a barrier's change between two contacts on one III–V crystal": "an error in a change of 0.22 eV, against a bar of 0.40 and 0.17 for predicting no change", "a barrier's change between two nitrides or other such compounds on Si or Ge": "an error in a change of 0.36 eV, against a bar of 0.40 and 0.26 for predicting no change"}}, "notes": ["every interface is clean and at 0 K; the search lets the outer 3 to 4 Å of each crystal mix, which for a reactive metal can take up most or all of the contact, as that may be only 11 Å thick", "the search is short and can miss the lowest arrangement, and the barriers have no image lowering or band bending", "the k-mesh is shifted to leave out the zone's centre, so states at a band's very edge aren't sampled; a negative barrier means that the Fermi level lies in the band, and its size is rough", "VASP supplied the band edges' small steps from the k-mesh to the true extrema, and the spin–orbit shift"], "caution": "Some of these results are doubtful; see the notes after them.", "electron_barrier_eV": 0.77, "hole_barrier_eV": 1.52, "hse06_band_gap_eV": 2.29, "interface_energy_J_per_m2": -0.07, "interface_energy_with_no_reservoir_J_per_m2": 0.65, "values_are": "means over the cells", "cells_without_a_result": 0, "barrier_standard_error_eV": 0.07, "barrier_standard_error_is": "from the 0.14 eV by which such a contact's cells usually scatter", "chemical_potentials_against_the_elements_eV": {"Zn": -0.85, "Se": -0.85, "In": 0.0}, "cells": [{"contact_face": "(101)", "contact_strains_percent": [4.9, -4.9], "area_angstrom2": 48.2, "formula": "In29Se30Zn24", "electron_barrier_eV": 0.8, "hole_barrier_eV": 1.49, "interface_energy_J_per_m2": -0.1, "k_mesh": [6, 4, 1], "largest_force_eV_per_angstrom": 0.048, "relaxation_settled": true, "thickest_mixed_layer_angstrom": 3.2, "contact_atoms": 29, "contact_atoms_over_3.6_angstrom_from_the_semiconductors": 17, "structure_from_the_learned_potential": {"lattice_angstrom": [[4.007, 4.007, 0.0], [-8.015, 4.007, 0.0], [5.912, -0.371, 43.156]], "species": ["In", "In", "In", "In", "In", "In", "Se", "In", "In", "In", "Se", "Se", "Se", "Zn", "Zn", "Zn", "Se", "Se", "Se", "Zn", "Zn", "Zn", "Se", "Se", "Se", "Zn", "Zn", "Zn", "Se", "Se", "Se", "Zn", "Zn", "Zn", "Se", "Se", "Se", "Zn", "Zn", "Zn", "Se", "Se", "Se", "Zn", "Zn", "Zn", "Se", "Se", "Se", "Zn", "Zn", "Zn", "Se", "Se", "Se", "Zn", "Zn", "Zn", "Se", "Se", "Se", "In", "In", "In", "Se", "In", "In", "Se", "In", "In", "In", "In", "In", "In", "In", "In", "In", "In", "In", "In", "In", "In", "In"], "cartesian_positions_angstrom": [[-3.539, 4.847, -17.185], [-0.16, 5.677, -16.778], [-0.95, 1.859, -17.078], [-6.688, 3.821, -16.889], [2.123, 2.9, -17.198], [-1.699, 3.757, -15.018], [-6.299, 4.492, -14.253], [0.602, 3.87, -13.323], [-3.884, 3.978, -13.178], [3.455, 4.042, -12.968], [-0.002, 5.942, -11.423], [-3.994, 5.97, -11.315], [-0.004, 2.071, -11.282], [-1.962, 6.006, -9.93], [-2.053, 2.058, -9.925], [-6.009, 5.972, -9.886], [2.008, 4.02, -8.542], [-6.003, 3.982, -8.501], [-2.011, 4.026, -8.497], [0.015, 4.004, -7.089], [3.997, 4.009, -7.087], [-4.006, 4.012, -7.062], [-4.012, 6.018, -5.672], [0.002, 2.003, -5.68], [0.002, 6.005, -5.675], [-2.004, 2.004, -4.25], [-2.004, 6.011, -4.25], [2.004, 2.004, -4.25], [-2.004, 4.007, -2.834], [-6.011, 4.007, -2.834], [2.004, 4.007, -2.834], [0.0, 0.0, -1.417], [0.0, 4.007, -1.417], [-4.007, 4.007, -1.417], [0.0, 2.004, 0.0], [0.0, 6.011, 0.0], [-4.007, 6.011, 0.0], [-2.004, 6.011, 1.417], [2.004, 2.004, 1.417], [-2.004, 2.004, 1.417], [-6.011, 4.007, 2.834], [2.004, 4.007, 2.834], [-2.004, 4.007, 2.834], [0.0, 4.007, 4.25], [-4.007, 4.007, 4.25], [-8.014, 4.007, 4.25], [-0.001, 6.012, 5.676], [-4.009, 6.012, 5.681], [-0.006, 1.999, 5.673], [-6.021, 5.995, 7.076], [-2.001, 6.026, 7.083], [-2.006, 2.001, 7.081], [-1.993, 4.013, 8.504], [1.966, 3.992, 8.502], [-5.997, 4.011, 8.535], [-4.045, 7.964, 9.873], [-0.014, 4.025, 9.942], [-3.964, 4.018, 9.937], [-0.079, 1.952, 11.273], [-4.039, 2.033, 11.385], [-3.904, 6.026, 11.367], [-6.025, 5.445, 12.939], [-2.021, 2.15, 13.176], [-1.975, 6.585, 13.354], [1.581, 3.7, 14.307], [-1.506, 4.281, 15.043], [-3.999, 7.453, 15.521], [-4.218, 4.62, 16.108], [-6.562, 4.735, 17.834], [-4.154, 1.945, 17.36], [-0.979, 2.656, 17.459], [2.064, 3.775, 18.159], [-3.105, 5.715, 18.439], [-2.051, 3.469, 20.225], [-5.149, 3.069, 20.525], [-4.779, 6.197, 20.937], [0.155, 1.176, 20.774], [0.822, 4.445, 20.808], [-2.32, 2.214, 23.185], [-1.57, 5.314, 23.094], [-4.764, 4.508, 23.543], [4.2, 3.693, 23.634], [0.859, 2.899, 23.554]]}, "structure_relaxed_in_r2scan": {"lattice_angstrom": [[4.007, 4.007, 0.0], [-8.015, 4.007, 0.0], [6.0, -0.025, 43.275]], "species": ["In", "In", "In", "In", "In", "In", "Se", "In", "In", "In", "Se", "Se", "Se", "Zn", "Zn", "Zn", "Se", "Se", "Se", "Zn", "Zn", "Zn", "Se", "Se", "Se", "Zn", "Zn", "Zn", "Se", "Se", "Se", "Zn", "Zn", "Zn", "Se", "Se", "Se", "Zn", "Zn", "Zn", "Se", "Se", "Se", "Zn", "Zn", "Zn", "Se", "Se", "Se", "Zn", "Zn", "Zn", "Se", "Se", "Se", "Zn", "Zn", "Zn", "Se", "Se", "Se", "In", "In", "In", "Se", "In", "In", "Se", "In", "In", "In", "In", "In", "In", "In", "In", "In", "In", "In", "In", "In", "In", "In"], "cartesian_positions_angstrom": [[-3.564, 5.021, -17.147], [-0.02, 5.752, -16.812], [-0.832, 1.958, -17.198], [-6.565, 3.935, -16.978], [2.147, 3.052, -17.175], [-1.716, 3.798, -15.071], [-6.342, 4.404, -14.264], [0.548, 3.907, -13.276], [-3.904, 3.938, -13.192], [3.42, 4.028, -12.952], [-0.008, 5.944, -11.375], [-4.011, 5.939, -11.326], [-0.014, 2.059, -11.27], [-1.988, 6.001, -9.933], [-2.049, 2.058, -9.909], [-6.011, 5.951, -9.894], [2.005, 4.008, -8.529], [-6.011, 3.972, -8.482], [-2.015, 4.025, -8.473], [0.016, 4.0, -7.092], [3.988, 4.005, -7.089], [-4.012, 4.005, -7.06], [-4.012, 6.014, -5.661], [0.001, 2.0, -5.67], [0.002, 6.0, -5.663], [-2.004, 2.004, -4.25], [-2.004, 6.011, -4.25], [2.004, 2.004, -4.25], [-2.004, 4.007, -2.834], [-6.011, 4.007, -2.834], [2.004, 4.007, -2.834], [0.0, 0.0, -1.417], [0.0, 4.007, -1.417], [-4.007, 4.007, -1.417], [0.0, 2.004, 0.0], [0.0, 6.011, 0.0], [-4.007, 6.011, 0.0], [-2.004, 6.011, 1.417], [2.004, 2.004, 1.417], [-2.004, 2.004, 1.417], [-6.011, 4.007, 2.834], [2.004, 4.007, 2.834], [-2.004, 4.007, 2.834], [0.0, 4.007, 4.25], [-4.007, 4.007, 4.25], [-8.014, 4.007, 4.25], [0.004, 6.012, 5.661], [-4.001, 6.012, 5.668], [0.001, 1.998, 5.66], [-6.013, 5.984, 7.072], [-1.993, 6.025, 7.081], [-1.999, 1.999, 7.074], [-1.982, 4.008, 8.477], [1.978, 3.988, 8.473], [-5.977, 4.006, 8.517], [-4.038, 7.95, 9.855], [0.001, 4.024, 9.924], [-3.939, 4.009, 9.934], [-0.067, 1.948, 11.232], [-4.019, 2.017, 11.362], [-3.846, 6.022, 11.346], [-5.987, 5.434, 12.839], [-1.996, 2.118, 13.156], [-1.895, 6.616, 13.373], [1.613, 3.648, 14.279], [-1.475, 4.238, 15.062], [-3.998, 7.337, 15.523], [-4.201, 4.501, 16.027], [-6.534, 4.654, 17.792], [-4.068, 1.908, 17.629], [-0.911, 2.63, 17.506], [2.184, 3.65, 18.248], [-3.232, 5.696, 18.391], [-2.136, 3.522, 20.169], [-5.3, 3.24, 20.468], [-4.718, 6.342, 21.037], [0.155, 1.298, 20.905], [0.705, 4.574, 20.717], [-2.402, 2.207, 23.216], [-1.619, 5.273, 23.0], [-4.893, 4.444, 23.521], [4.031, 3.719, 23.84], [0.823, 2.941, 23.617]]}}, {"contact_face": "(100)", "contact_strains_percent": [6.3, -6.9], "area_angstrom2": 64.2, "formula": "In30Se38Zn32", "electron_barrier_eV": 0.72, "hole_barrier_eV": 1.57, "interface_energy_J_per_m2": -0.09, "k_mesh": [6, 2, 1], "largest_force_eV_per_angstrom": 0.099, "relaxation_settled": true, "thickest_mixed_layer_angstrom": 1.4, "contact_atoms": 30, "contact_atoms_over_3.6_angstrom_from_the_semiconductors": 18, "structure_from_the_learned_potential": {"lattice_angstrom": [[4.007, 4.007, 0.0], [-8.015, 8.015, 0.0], [-1.811, 2.084, 38.788]], "species": ["In", "In", "In", "In", "In", "In", "Se", "In", "In", "In", "In", "Se", "Se", "Se", "Se", "Zn", "Zn", "Zn", "Zn", "Se", "Se", "Se", "Se", "Zn", "Zn", "Zn", "Zn", "Se", "Se", "Se", "Se", "Zn", "Zn", "Zn", "Zn", "Se", "Se", "Se", "Se", "Zn", "Zn", "Zn", "Zn", "Se", "Se", "Se", "Se", "Zn", "Zn", "Zn", "Zn", "Se", "Se", "Se", "Se", "Zn", "Zn", "Zn", "Zn", "Se", "Se", "Se", "Se", "Zn", "Zn", "Zn", "Zn", "Se", "Se", "Se", "Se", "Zn", "Zn", "Zn", "Zn", "Se", "Se", "Se", "Se", "In", "In", "In", "In", "Se", "In", "In", "In", "In", "In", "In", "In", "In", "In", "In", "In", "In", "In", "In", "In", "In"], "cartesian_positions_angstrom": [[1.022, 4.986, -17.367], [-1.638, 5.486, -16.284], [-4.665, 6.184, -16.469], [-3.816, 10.626, -16.206], [-2.39, 8.082, -15.091], [2.339, 4.669, -14.858], [-1.932, 3.488, -14.341], [-7.398, 8.014, -13.225], [-4.565, 8.074, -13.253], [0.353, 3.928, -12.998], [-0.296, 7.971, -13.144], [-4.004, 10.046, -11.406], [-3.994, 6.029, -11.408], [0.03, 1.932, -11.272], [-0.042, 6.0, -11.289], [-1.995, 9.997, -9.975], [-5.962, 10.04, -9.902], [-2.013, 2.018, -9.896], [-2.058, 6.002, -9.895], [-5.99, 7.997, -8.538], [-2.013, 8.02, -8.525], [2.014, 4.02, -8.499], [-2.014, 4.009, -8.496], [-7.987, 8.017, -7.088], [-4.009, 8.014, -7.08], [0.005, 4.007, -7.073], [-0.017, 8.014, -7.075], [0.004, 2.002, -5.679], [-0.003, 6.011, -5.675], [-4.008, 6.01, -5.677], [-4.006, 10.02, -5.682], [-6.011, 6.011, -4.25], [2.004, 2.004, -4.25], [-2.004, 2.004, -4.25], [-2.004, 6.011, -4.25], [-6.011, 8.014, -2.834], [2.004, 4.007, -2.834], [-2.004, 4.007, -2.834], [-2.004, 8.014, -2.834], [0.0, 8.014, -1.417], [-4.007, 8.014, -1.417], [4.007, 4.007, -1.417], [0.0, 4.007, -1.417], [-4.007, 6.011, 0.0], [-4.007, 10.018, 0.0], [0.0, 2.004, 0.0], [0.0, 6.011, 0.0], [-2.004, 2.004, 1.417], [-2.004, 6.011, 1.417], [-2.004, 10.018, 1.417], [2.004, 2.004, 1.417], [-2.004, 4.007, 2.834], [-2.004, 8.014, 2.834], [-6.011, 8.014, 2.834], [2.004, 4.007, 2.834], [4.007, 4.007, 4.25], [0.0, 4.007, 4.25], [0.0, 8.014, 4.25], [-4.007, 8.014, 4.25], [0.0, 2.005, 5.68], [0.002, 6.01, 5.679], [-4.013, 6.01, 5.67], [-4.012, 10.02, 5.678], [-2.011, 6.0, 7.064], [-6.013, 6.019, 7.071], [2.002, 2.021, 7.086], [2.007, 6.002, 7.085], [-2.017, 8.008, 8.494], [-2.01, 4.01, 8.51], [-6.01, 8.019, 8.509], [2.009, 4.012, 8.534], [-4.005, 8.053, 9.9], [-0.021, 7.962, 9.883], [-0.014, 4.028, 9.929], [0.023, 0.01, 9.942], [-4.054, 5.993, 11.27], [-4.044, 10.02, 11.369], [0.049, 6.019, 11.378], [-0.003, 2.025, 11.35], [-6.007, 6.314, 13.117], [-2.062, 5.594, 13.016], [1.947, 2.606, 13.213], [2.079, 5.472, 13.278], [-2.016, 7.937, 14.405], [-6.305, 8.428, 14.967], [-1.442, 3.704, 15.078], [-0.062, 6.385, 15.718], [-3.777, 8.924, 16.358], [-5.442, 6.515, 17.375], [-3.004, 4.781, 17.482], [3.361, 3.931, 16.558], [0.528, 3.202, 17.266], [-6.525, 8.878, 19.031], [-2.947, 7.911, 19.099], [-1.609, 1.142, 19.351], [-0.362, 6.058, 18.655], [-4.318, 10.486, 20.355], [-5.092, 6.033, 20.472], [0.322, 2.893, 21.395], [-2.161, 4.249, 20.441]]}, "structure_relaxed_in_r2scan": {"lattice_angstrom": [[4.007, 4.007, 0.0], [-8.015, 8.015, 0.0], [-1.738, 2.026, 38.966]], "species": ["In", "In", "In", "In", "In", "In", "Se", "In", "In", "In", "In", "Se", "Se", "Se", "Se", "Zn", "Zn", "Zn", "Zn", "Se", "Se", "Se", "Se", "Zn", "Zn", "Zn", "Zn", "Se", "Se", "Se", "Se", "Zn", "Zn", "Zn", "Zn", "Se", "Se", "Se", "Se", "Zn", "Zn", "Zn", "Zn", "Se", "Se", "Se", "Se", "Zn", "Zn", "Zn", "Zn", "Se", "Se", "Se", "Se", "Zn", "Zn", "Zn", "Zn", "Se", "Se", "Se", "Se", "Zn", "Zn", "Zn", "Zn", "Se", "Se", "Se", "Se", "Zn", "Zn", "Zn", "Zn", "Se", "Se", "Se", "Se", "In", "In", "In", "In", "Se", "In", "In", "In", "In", "In", "In", "In", "In", "In", "In", "In", "In", "In", "In", "In", "In"], "cartesian_positions_angstrom": [[1.024, 4.966, -17.363], [-1.663, 5.453, -16.353], [-4.708, 6.159, -16.544], [-3.837, 10.56, -16.236], [-2.4, 8.051, -15.097], [2.39, 4.612, -14.849], [-1.934, 3.457, -14.346], [-7.401, 8.075, -13.138], [-4.551, 8.105, -13.221], [0.345, 3.942, -13.011], [-0.302, 7.97, -13.144], [-3.989, 10.06, -11.357], [-3.99, 6.032, -11.4], [0.051, 1.983, -11.224], [-0.029, 6.003, -11.287], [-1.975, 9.994, -9.965], [-5.941, 10.056, -9.869], [-2.012, 2.024, -9.892], [-2.045, 6.003, -9.906], [-5.982, 8.0, -8.515], [-2.006, 8.018, -8.506], [2.021, 4.035, -8.463], [-2.013, 4.017, -8.479], [-7.977, 8.02, -7.085], [-4.003, 8.016, -7.082], [0.004, 4.01, -7.072], [-0.016, 8.015, -7.076], [0.005, 2.005, -5.664], [-0.002, 6.014, -5.661], [-4.007, 6.013, -5.664], [-4.004, 10.021, -5.668], [-6.011, 6.011, -4.25], [2.004, 2.004, -4.25], [-2.004, 2.004, -4.25], [-2.004, 6.011, -4.25], [-6.011, 8.014, -2.834], [2.004, 4.007, -2.834], [-2.004, 4.007, -2.834], [-2.004, 8.014, -2.834], [0.0, 8.014, -1.417], [-4.007, 8.014, -1.417], [4.007, 4.007, -1.417], [0.0, 4.007, -1.417], [-4.007, 6.011, 0.0], [-4.007, 10.018, 0.0], [0.0, 2.004, 0.0], [0.0, 6.011, 0.0], [-2.004, 2.004, 1.417], [-2.004, 6.011, 1.417], [-2.004, 10.018, 1.417], [2.004, 2.004, 1.417], [-2.004, 4.007, 2.834], [-2.004, 8.014, 2.834], [-6.011, 8.014, 2.834], [2.004, 4.007, 2.834], [4.007, 4.007, 4.25], [0.0, 4.007, 4.25], [0.0, 8.014, 4.25], [-4.007, 8.014, 4.25], [-0.002, 2.006, 5.661], [0.0, 6.012, 5.665], [-4.015, 6.012, 5.653], [-4.013, 10.021, 5.663], [-2.017, 6.01, 7.064], [-6.013, 6.02, 7.071], [1.996, 2.023, 7.082], [2.007, 6.012, 7.085], [-2.023, 8.017, 8.476], [-2.027, 4.023, 8.483], [-6.007, 8.022, 8.476], [2.006, 4.017, 8.499], [-4.012, 8.061, 9.901], [-0.033, 7.983, 9.891], [-0.025, 4.069, 9.895], [0.026, -0.005, 9.909], [-4.086, 6.018, 11.262], [-4.051, 10.034, 11.348], [0.028, 6.034, 11.359], [-0.022, 2.04, 11.244], [-6.027, 6.339, 13.149], [-2.103, 5.579, 13.008], [1.882, 2.646, 13.11], [2.119, 5.49, 13.195], [-2.012, 7.928, 14.404], [-6.336, 8.562, 14.952], [-1.404, 3.646, 15.023], [-0.101, 6.38, 15.808], [-3.788, 8.875, 16.343], [-5.439, 6.435, 17.445], [-3.047, 4.718, 17.591], [3.372, 3.948, 16.595], [0.525, 3.173, 17.315], [-6.482, 8.768, 19.16], [-2.909, 7.821, 19.148], [-1.534, 1.295, 19.334], [-0.367, 5.981, 18.772], [-4.296, 10.478, 20.296], [-5.002, 5.924, 20.542], [0.368, 2.832, 21.423], [-2.192, 4.233, 20.55]]}}, {"contact_face": "(101)", "contact_strains_percent": [2.5, -2.7], "area_angstrom2": 48.2, "formula": "In29Se29Zn24", "electron_barrier_eV": 0.76, "hole_barrier_eV": 1.53, "interface_energy_J_per_m2": -0.05, "k_mesh": [6, 4, 1], "largest_force_eV_per_angstrom": 0.083, "relaxation_settled": true, "thickest_mixed_layer_angstrom": 1.3, "contact_atoms": 29, "contact_atoms_over_3.6_angstrom_from_the_semiconductors": 20, "structure_from_the_learned_potential": {"lattice_angstrom": [[4.007, 4.007, 0.0], [-8.015, 4.007, 0.0], [0.505, 0.484, 42.641]], "species": ["In", "In", "In", "In", "In", "In", "Se", "In", "In", "In", "Se", "Se", "Se", "Zn", "Zn", "Zn", "Se", "Se", "Se", "Zn", "Zn", "Zn", "Se", "Se", "Se", "Zn", "Zn", "Zn", "Se", "Se", "Se", "Zn", "Zn", "Zn", "Se", "Se", "Se", "Zn", "Zn", "Zn", "Se", "Se", "Se", "Zn", "Zn", "Zn", "Se", "Se", "Se", "Zn", "Zn", "Zn", "Se", "Se", "Se", "Zn", "Zn", "Zn", "Se", "Se", "Se", "In", "In", "In", "Se", "In", "In", "In", "In", "In", "In", "In", "In", "In", "In", "In", "In", "In", "In", "In", "In", "In"], "cartesian_positions_angstrom": [[0.262, 0.56, -17.234], [-4.504, 5.547, -17.025], [-1.289, 5.54, -16.814], [1.081, 3.549, -16.888], [-2.135, 2.632, -16.881], [-5.687, 3.745, -15.019], [1.687, 4.429, -14.29], [-3.424, 3.885, -13.294], [-7.895, 3.988, -13.209], [-0.567, 4.049, -12.945], [-4.007, 5.965, -11.422], [0.012, 1.951, -11.322], [-4.006, 2.072, -11.266], [-5.972, 6.004, -9.936], [-2.053, 6.069, -9.922], [-1.992, 1.96, -9.882], [-1.998, 4.021, -8.542], [2.012, 3.977, -8.498], [-6.017, 4.029, -8.494], [-3.991, 4.004, -7.088], [-0.01, 4.008, -7.087], [0.002, 0.004, -7.059], [-4.003, 6.004, -5.675], [-0.005, 2.012, -5.671], [0.001, 6.009, -5.682], [-2.004, 2.004, -4.25], [-2.004, 6.011, -4.25], [2.004, 2.004, -4.25], [-2.004, 4.007, -2.834], [-6.011, 4.007, -2.834], [2.004, 4.007, -2.834], [0.0, 0.0, -1.417], [0.0, 4.007, -1.417], [-4.007, 4.007, -1.417], [0.0, 2.004, 0.0], [0.0, 6.011, 0.0], [-4.007, 6.011, 0.0], [-2.004, 6.011, 1.417], [2.004, 2.004, 1.417], [-2.004, 2.004, 1.417], [-6.011, 4.007, 2.834], [2.004, 4.007, 2.834], [-2.004, 4.007, 2.834], [0.0, 4.007, 4.25], [-4.007, 4.007, 4.25], [-8.014, 4.007, 4.25], [-0.009, 6.014, 5.674], [-4.006, 6.01, 5.684], [0.006, 2.0, 5.678], [-2.008, 2.001, 7.059], [-2.004, 6.021, 7.085], [-6.007, 6.002, 7.086], [-1.98, 3.998, 8.499], [1.983, 4.014, 8.501], [-6.02, 4.006, 8.54], [-3.968, 3.997, 9.888], [-0.047, 0.057, 9.917], [-0.0, 3.97, 9.935], [-4.043, 6.022, 11.277], [-3.951, 1.992, 11.322], [0.028, 2.003, 11.422], [-2.007, 6.525, 12.979], [-5.906, 5.506, 13.22], [-2.007, 1.825, 13.249], [-2.521, 4.258, 14.266], [2.308, 3.637, 15.085], [-6.874, 3.854, 15.69], [-1.916, 4.138, 16.921], [0.462, 2.197, 17.409], [1.369, 5.149, 17.423], [-4.946, 3.016, 17.695], [-4.276, 6.026, 17.774], [-0.387, 4.787, 20.159], [-1.181, 1.527, 20.121], [-2.773, 7.204, 20.301], [-3.473, 3.986, 20.383], [1.941, 2.338, 20.25], [-0.078, 2.948, 22.793], [3.139, 3.778, 22.826], [-2.328, 5.421, 23.058], [-3.206, 2.122, 23.014], [-5.46, 4.559, 22.933]]}, "structure_relaxed_in_r2scan": {"lattice_angstrom": [[4.007, 4.007, 0.0], [-8.015, 4.007, 0.0], [0.783, 0.401, 42.794]], "species": ["In", "In", "In", "In", "In", "In", "Se", "In", "In", "In", "Se", "Se", "Se", "Zn", "Zn", "Zn", "Se", "Se", "Se", "Zn", "Zn", "Zn", "Se", "Se", "Se", "Zn", "Zn", "Zn", "Se", "Se", "Se", "Zn", "Zn", "Zn", "Se", "Se", "Se", "Zn", "Zn", "Zn", "Se", "Se", "Se", "Zn", "Zn", "Zn", "Se", "Se", "Se", "Zn", "Zn", "Zn", "Se", "Se", "Se", "Zn", "Zn", "Zn", "Se", "Se", "Se", "In", "In", "In", "Se", "In", "In", "In", "In", "In", "In", "In", "In", "In", "In", "In", "In", "In", "In", "In", "In", "In"], "cartesian_positions_angstrom": [[0.237, 0.619, -17.26], [-4.441, 5.646, -17.018], [-1.275, 5.503, -16.832], [1.104, 3.544, -16.891], [-2.192, 2.638, -16.898], [-5.637, 3.786, -15.064], [1.693, 4.323, -14.247], [-3.407, 3.87, -13.268], [-7.868, 3.972, -13.214], [-0.554, 4.047, -12.914], [-3.99, 5.951, -11.407], [0.01, 1.933, -11.311], [-4.002, 2.07, -11.237], [-5.968, 6.006, -9.949], [-2.049, 6.069, -9.912], [-1.985, 1.945, -9.876], [-1.998, 4.016, -8.522], [2.016, 3.966, -8.476], [-6.013, 4.032, -8.478], [-3.989, 4.001, -7.092], [-0.011, 4.007, -7.09], [0.006, 0.002, -7.062], [-4.003, 6.004, -5.662], [-0.004, 2.01, -5.66], [0.003, 6.009, -5.668], [-2.004, 2.004, -4.25], [-2.004, 6.011, -4.25], [2.004, 2.004, -4.25], [-2.004, 4.007, -2.834], [-6.011, 4.007, -2.834], [2.004, 4.007, -2.834], [0.0, 0.0, -1.417], [0.0, 4.007, -1.417], [-4.007, 4.007, -1.417], [0.0, 2.004, 0.0], [0.0, 6.011, 0.0], [-4.007, 6.011, 0.0], [-2.004, 6.011, 1.417], [2.004, 2.004, 1.417], [-2.004, 2.004, 1.417], [-6.011, 4.007, 2.834], [2.004, 4.007, 2.834], [-2.004, 4.007, 2.834], [0.0, 4.007, 4.25], [-4.007, 4.007, 4.25], [-8.014, 4.007, 4.25], [-0.008, 6.016, 5.656], [-4.004, 6.012, 5.664], [0.006, 2.002, 5.659], [-2.008, 2.006, 7.053], [-2.004, 6.031, 7.084], [-6.005, 6.004, 7.08], [-1.977, 4.006, 8.465], [1.98, 4.019, 8.465], [-6.014, 4.017, 8.509], [-3.957, 4.006, 9.878], [-0.052, 0.068, 9.887], [-0.002, 3.99, 9.916], [-4.032, 6.044, 11.231], [-3.955, 2.005, 11.289], [0.028, 2.018, 11.362], [-2.01, 6.583, 12.953], [-5.909, 5.479, 13.155], [-1.998, 1.86, 13.197], [-2.453, 4.301, 14.216], [2.253, 3.643, 15.021], [-6.962, 3.859, 15.809], [-1.956, 4.168, 16.902], [0.423, 2.258, 17.462], [1.476, 5.16, 17.413], [-4.938, 2.958, 17.69], [-4.354, 5.984, 17.831], [-0.466, 4.731, 20.158], [-1.277, 1.536, 20.191], [-2.835, 7.178, 20.335], [-3.564, 3.972, 20.405], [1.853, 2.357, 20.309], [-0.03, 2.935, 22.913], [3.153, 3.762, 22.894], [-2.225, 5.337, 23.147], [-3.144, 2.12, 23.094], [-5.435, 4.509, 22.95]]}}, {"contact_face": "(101)", "contact_strains_percent": [6.3, -2.3], "area_angstrom2": 80.3, "formula": "In45Se48Zn40", "electron_barrier_eV": 0.8, "hole_barrier_eV": 1.49, "interface_energy_J_per_m2": -0.04, "k_mesh": [4, 4, 1], "largest_force_eV_per_angstrom": 0.056, "relaxation_settled": true, "thickest_mixed_layer_angstrom": 3.5, "contact_atoms": 45, "contact_atoms_over_3.6_angstrom_from_the_semiconductors": 28, "structure_from_the_learned_potential": {"lattice_angstrom": [[4.007, 8.015, 0.0], [-8.015, 4.007, 0.0], [-0.493, -3.596, 41.264]], "species": ["In", "In", "In", "In", "In", "In", "In", "In", "Se", "In", "In", "Se", "In", "In", "In", "In", "In", "Se", "Se", "Se", "Se", "Se", "Zn", "Zn", "Zn", "Zn", "Zn", "Se", "Se", "Se", "Se", "Se", "Zn", "Zn", "Zn", "Zn", "Zn", "Se", "Se", "Se", "Se", "Se", "Zn", "Zn", "Zn", "Zn", "Zn", "Se", "Se", "Se", "Se", "Se", "Zn", "Zn", "Zn", "Zn", "Zn", "Se", "Se", "Se", "Se", "Se", "Zn", "Zn", "Zn", "Zn", "Zn", "Se", "Se", "Se", "Se", "Se", "Zn", "Zn", "Zn", "Zn", "Zn", "Se", "Se", "Se", "Se", "Se", "Zn", "Zn", "Zn", "Zn", "Zn", "Se", "Se", "Se", "Se", "Se", "Zn", "Zn", "Zn", "Zn", "Zn", "Se", "Se", "Se", "Se", "Se", "In", "In", "In", "In", "In", "Se", "In", "In", "In", "In", "In", "In", "In", "In", "In", "In", "In", "In", "In", "In", "In", "In", "In", "In", "In", "In", "In", "In", "In", "In", "In"], "cartesian_positions_angstrom": [[0.612, 7.653, -17.783], [-3.398, 8.962, -17.187], [-7.999, 5.053, -16.927], [-4.503, 5.917, -16.954], [1.25, 4.198, -16.766], [-0.586, 10.372, -16.591], [-1.844, 2.972, -15.601], [-1.473, 5.592, -16.875], [2.727, 6.68, -16.211], [-1.638, 7.903, -15.049], [-5.979, 4.742, -14.645], [1.784, 3.542, -14.101], [3.53, 8.084, -13.328], [-3.62, 4.003, -13.177], [0.641, 8.063, -13.335], [-3.744, 7.983, -13.117], [-0.568, 3.921, -12.863], [-4.024, 10.058, -11.428], [-3.982, 1.979, -11.402], [-0.002, 6.084, -11.384], [-3.946, 6.006, -11.279], [-0.044, 1.911, -11.215], [-2.009, 10.04, -9.989], [2.002, 5.967, -9.96], [-5.994, 6.02, -9.898], [-1.956, 6.055, -9.873], [-2.061, 1.99, -9.858], [-6.0, 3.994, -8.53], [-1.993, 8.069, -8.517], [1.984, 7.969, -8.513], [-1.997, 4.023, -8.501], [-6.002, 8.018, -8.509], [4.006, 8.008, -7.1], [-4.004, 4.013, -7.079], [0.003, 4.002, -7.074], [-3.995, 8.028, -7.081], [-0.0, 8.014, -7.068], [0.004, 10.022, -5.673], [-4.008, 6.019, -5.679], [-4.006, 10.026, -5.673], [0.002, 1.991, -5.682], [-0.004, 6.008, -5.67], [2.004, 6.011, -4.25], [-2.004, 2.004, -4.25], [-2.004, 6.011, -4.25], [-2.004, 10.018, -4.25], [-6.011, 6.011, -4.25], [2.004, 8.014, -2.834], [-2.004, 4.007, -2.834], [-2.004, 8.014, -2.834], [-6.011, 4.007, -2.834], [-6.011, 8.014, -2.834], [-4.007, 8.014, -1.417], [0.0, 0.0, -1.417], [0.0, 4.007, -1.417], [0.0, 8.014, -1.417], [-4.007, 4.007, -1.417], [-4.007, 10.018, 0.0], [0.0, 2.004, 0.0], [0.0, 6.011, 0.0], [0.0, 10.018, 0.0], [-4.007, 6.011, 0.0], [-2.004, 6.011, 1.417], [-2.004, 10.018, 1.417], [-6.011, 6.011, 1.417], [2.004, 6.011, 1.417], [-2.004, 2.004, 1.417], [-2.004, 8.014, 2.834], [-6.011, 4.007, 2.834], [-6.011, 8.014, 2.834], [2.004, 8.014, 2.834], [-2.004, 4.007, 2.834], [0.0, 4.007, 4.25], [0.0, 8.014, 4.25], [-4.007, 4.007, 4.25], [-4.007, 8.014, 4.25], [0.0, 0.0, 4.25], [-0.004, 6.01, 5.676], [-0.007, 10.019, 5.677], [-4.001, 6.009, 5.679], [-4.011, 10.019, 5.677], [-0.001, 2.002, 5.675], [1.998, 6.014, 7.076], [-6.009, 5.996, 7.073], [-2.007, 2.007, 7.075], [-2.009, 10.028, 7.082], [-1.998, 6.007, 7.089], [-5.994, 8.005, 8.497], [1.974, 8.016, 8.509], [-1.989, 3.999, 8.518], [-2.004, 8.023, 8.516], [-6.029, 4.009, 8.527], [0.041, 3.962, 9.904], [3.964, 8.008, 9.913], [-4.007, 8.006, 9.91], [-4.007, 4.007, 9.91], [-0.015, 8.06, 9.938], [-0.047, 5.994, 11.286], [-0.02, 1.979, 11.36], [-3.999, 10.004, 11.334], [-3.96, 6.008, 11.346], [-3.98, 2.049, 11.373], [1.946, 6.203, 13.046], [-5.966, 5.455, 13.06], [-1.984, 2.648, 13.214], [-1.971, 5.543, 13.233], [-1.987, 10.412, 13.238], [1.578, 3.826, 14.37], [2.018, 8.322, 14.916], [-2.031, 7.955, 14.806], [-5.021, 4.504, 15.844], [-2.164, 4.771, 16.734], [-0.299, 2.51, 16.244], [-3.681, 11.221, 16.379], [-0.255, 9.668, 16.551], [-4.465, 8.299, 16.278], [0.244, 6.573, 16.603], [-3.908, 3.103, 19.216], [-1.532, 7.634, 18.942], [-0.865, 4.015, 19.542], [-7.013, 5.278, 18.682], [-3.094, 10.179, 19.223], [-4.263, 6.32, 18.473], [1.918, 8.451, 18.76], [1.91, 5.171, 18.704], [0.552, 9.372, 21.71], [-0.295, 6.427, 21.579], [-0.396, 1.69, 21.512], [-5.948, 3.802, 21.647], [-2.604, 8.54, 22.113], [-3.235, 5.483, 21.226], [2.752, 6.658, 21.51], [-5.725, 7.427, 21.254]]}, "structure_relaxed_in_r2scan": {"lattice_angstrom": [[4.007, 8.015, 0.0], [-8.015, 4.007, 0.0], [0.371, -3.838, 41.699]], "species": ["In", "In", "In", "In", "In", "In", "In", "In", "Se", "In", "In", "Se", "In", "In", "In", "In", "In", "Se", "Se", "Se", "Se", "Se", "Zn", "Zn", "Zn", "Zn", "Zn", "Se", "Se", "Se", "Se", "Se", "Zn", "Zn", "Zn", "Zn", "Zn", "Se", "Se", "Se", "Se", "Se", "Zn", "Zn", "Zn", "Zn", "Zn", "Se", "Se", "Se", "Se", "Se", "Zn", "Zn", "Zn", "Zn", "Zn", "Se", "Se", "Se", "Se", "Se", "Zn", "Zn", "Zn", "Zn", "Zn", "Se", "Se", "Se", "Se", "Se", "Zn", "Zn", "Zn", "Zn", "Zn", "Se", "Se", "Se", "Se", "Se", "Zn", "Zn", "Zn", "Zn", "Zn", "Se", "Se", "Se", "Se", "Se", "Zn", "Zn", "Zn", "Zn", "Zn", "Se", "Se", "Se", "Se", "Se", "In", "In", "In", "In", "In", "Se", "In", "In", "In", "In", "In", "In", "In", "In", "In", "In", "In", "In", "In", "In", "In", "In", "In", "In", "In", "In", "In", "In", "In", "In", "In"], "cartesian_positions_angstrom": [[0.685, 7.79, -17.924], [-3.553, 8.615, -17.266], [-7.789, 4.805, -17.025], [-4.402, 5.546, -17.139], [1.236, 4.004, -16.735], [-0.858, 10.396, -16.81], [-1.956, 2.867, -17.183], [-1.328, 5.737, -16.848], [2.694, 6.585, -16.368], [-1.537, 8.051, -15.056], [-6.002, 4.729, -14.602], [1.736, 3.505, -14.062], [3.586, 8.033, -13.188], [-3.56, 4.068, -13.174], [0.685, 8.042, -13.24], [-3.731, 8.001, -13.147], [-0.634, 3.955, -12.861], [-4.01, 10.019, -11.36], [-3.966, 2.015, -11.384], [0.023, 6.083, -11.345], [-3.939, 6.028, -11.276], [-0.046, 1.94, -11.186], [-1.976, 10.05, -9.975], [2.013, 5.96, -9.92], [-5.985, 6.023, -9.903], [-1.951, 6.076, -9.866], [-2.059, 1.993, -9.835], [-5.994, 4.003, -8.508], [-1.98, 8.077, -8.487], [1.991, 7.973, -8.479], [-1.995, 4.038, -8.479], [-5.996, 8.008, -8.476], [4.014, 8.011, -7.095], [-4.002, 4.021, -7.075], [0.003, 4.002, -7.069], [-3.986, 8.03, -7.074], [0.009, 8.016, -7.055], [0.005, 10.029, -5.66], [-4.006, 6.023, -5.664], [-4.004, 10.027, -5.661], [0.003, 1.995, -5.668], [-0.001, 6.007, -5.656], [2.004, 6.011, -4.25], [-2.004, 2.004, -4.25], [-2.004, 6.011, -4.25], [-2.004, 10.018, -4.25], [-6.011, 6.011, -4.25], [2.004, 8.014, -2.834], [-2.004, 4.007, -2.834], [-2.004, 8.014, -2.834], [-6.011, 4.007, -2.834], [-6.011, 8.014, -2.834], [-4.007, 8.014, -1.417], [0.0, 0.0, -1.417], [0.0, 4.007, -1.417], [0.0, 8.014, -1.417], [-4.007, 4.007, -1.417], [-4.007, 10.018, 0.0], [0.0, 2.004, 0.0], [0.0, 6.011, 0.0], [0.0, 10.018, 0.0], [-4.007, 6.011, 0.0], [-2.004, 6.011, 1.417], [-2.004, 10.018, 1.417], [-6.011, 6.011, 1.417], [2.004, 6.011, 1.417], [-2.004, 2.004, 1.417], [-2.004, 8.014, 2.834], [-6.011, 4.007, 2.834], [-6.011, 8.014, 2.834], [2.004, 8.014, 2.834], [-2.004, 4.007, 2.834], [0.0, 4.007, 4.25], [0.0, 8.014, 4.25], [-4.007, 4.007, 4.25], [-4.007, 8.014, 4.25], [0.0, 0.0, 4.25], [-0.025, 6.01, 5.659], [-0.031, 10.022, 5.661], [-4.027, 6.01, 5.665], [-4.034, 10.021, 5.664], [-0.025, 2.003, 5.661], [1.97, 6.011, 7.075], [-6.038, 5.999, 7.073], [-2.036, 2.015, 7.071], [-2.036, 10.035, 7.081], [-2.025, 6.009, 7.082], [-6.041, 8.007, 8.484], [1.915, 8.019, 8.475], [-2.02, 4.007, 8.491], [-2.055, 8.025, 8.485], [-6.063, 4.015, 8.507], [0.0, 3.991, 9.919], [3.904, 8.024, 9.875], [-4.053, 7.994, 9.906], [-4.031, 4.023, 9.898], [-0.08, 8.043, 9.926], [-0.13, 6.014, 11.299], [-0.117, 1.98, 11.321], [-4.09, 10.021, 11.286], [-3.991, 6.009, 11.333], [-4.06, 2.042, 11.339], [1.878, 6.273, 13.046], [-6.045, 5.4, 12.976], [-2.082, 2.536, 13.246], [-2.048, 5.513, 13.301], [-2.103, 10.409, 13.135], [1.543, 3.811, 14.211], [1.978, 8.255, 15.142], [-1.954, 8.025, 14.878], [-4.955, 4.928, 16.018], [-2.042, 4.202, 16.89], [0.07, 2.196, 16.279], [-3.418, 10.94, 16.151], [-0.317, 9.917, 16.609], [-4.584, 8.094, 16.208], [0.005, 6.462, 16.665], [-3.836, 3.197, 19.397], [-1.124, 7.734, 19.232], [-0.726, 4.038, 19.778], [-6.806, 5.495, 18.986], [-2.911, 10.373, 19.152], [-3.829, 6.336, 18.644], [2.06, 8.527, 18.599], [2.025, 5.197, 18.634], [0.76, 9.29, 21.688], [-0.222, 6.209, 21.864], [-0.222, 1.737, 21.83], [-5.877, 3.732, 21.936], [-2.483, 8.613, 21.898], [-3.193, 5.421, 21.566], [2.894, 6.714, 21.421], [-5.482, 7.55, 21.192]]}}], "notes_on_the_results": {"notes": ["in cells 1, 2, 3 and 4 the two interfaces together are rich in the semiconductor's anions, as the search could choose among a face's endings and add atoms; a real contact with fewer to draw on could have another barrier", "in 2 of its 4 cells the two crystals have mixed, so the interface isn't abrupt: the barrier there is that of the mixed layer found, and not of the contact's own crystal and face, and the interface energy includes the heat of that reaction, as far as this thin cell and short search let it go", "the search could add or remove atoms at the chemical potentials given, as if from a reservoir, and the interface energy includes what that gained; had the two crystals been their only source, with pure elements left over, the same cells would give 0.65 J/m², or less if those elements reacted in turn", "in cell 4 the thin contact has sheared, changed its structure or lost its order, as most atoms in its middle have left its crystal's sites, and the interface energy includes what that gained", "the learned potential has this contact's own cell up to 4% from r²SCAN's, so its choice of cells, and the strain energy that the interface energy rests on, are less sure", "the calculated gap is 0.2 to 0.4 eV narrower than the measured one"]}, "run_times": ["structure search with the learned potential PET-MAD, 6 runs (82 to 153 atoms): 372 to 654 s each on 16 vCPUs (AMD EPYC, Intel Xeon).", "r²SCAN relaxation in our DFT code, 4 runs (82 to 133 atoms): 95 to 855 s each on 16 vCPUs (AMD EPYC, Intel Xeon).", "r²SCAN single point in our DFT code (83 atoms): 525 s on 16 vCPUs (AMD EPYC).", "r²SCAN single point in our DFT code, 2 runs (82 to 100 atoms): 137 to 160 s each on 16 vCPUs (AMD EPYC).", "r²SCAN single point in our DFT code (133 atoms): 153 s on 60 vCPUs (Intel Xeon)."]}